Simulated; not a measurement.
{"formula": "Tl2Cu(SO4)2·6H2O", "space_group": "P2_1/c", "property": "magnetic ground state among collinear orders", "method": {"name": "r²SCAN", "program": "dft", "known_error": "On insulators without a U in our tests, it told rightly whether a magnet has a net moment or is an antiferromagnet in 124 of 135, missed measured ordered moments by 0.4 μB on average, and gave an order to 9 of 22 that really have none. Its competing phases and elements may have used any of our builds. Put on one zero, their energies agreed within 0.13 meV per atom in nine of ten, but about one magnetic run in fifty ended in another state."}, "notes": ["The moments are spins alone, and a site's is that within a sphere whose radius is about 0.4 of its atom's shortest bond.", "The values with spin–orbit coupling rest on a further run, with no atom moved and the spins started along c. All the others leave it out.", "This is the lowest state found from seven collinear starts."], "caution": "Some of these results are doubtful; see the notes after them.", "structure": {"cell": {"a": 6.195, "b": 12.273, "c": 9.219, "beta": 105.22}, "sites": [["Tl", "4e", 0.3468, 0.1473, 0.6224], ["Cu", "2a", 0, 0, 0], ["H", "4e", 0.001, 0.6935, 0.672], ["H", "4e", 0.0749, 0.6026, 0.793], ["H", "4e", 0.0839, 0.122, 0.2324], ["H", "4e", 0.3102, 0.6411, 0.5334], ["H", "4e", 0.3151, 0.09, 0.1975], ["H", "4e", 0.3277, 0.5599, 0.4046], ["S", "4e", 0.2711, 0.6356, 0.1098], ["O", "4e", 0.0323, 0.1189, 0.8035], ["O", "4e", 0.0513, 0.6666, 0.1346], ["O", "4e", 0.1574, 0.1095, 0.1514], ["O", "4e", 0.2389, 0.569, 0.9724], ["O", "4e", 0.2882, 0.5642, 0.5014], ["O", "4e", 0.3993, 0.5693, 0.2401], ["O", "4e", 0.4015, 0.735, 0.0988]], "relaxed_in": "r²SCAN", "starting_structure": "a measured one from the Crystallography Open Database"}, "values": {"magnetic_order": "ferromagnetic", "kind_of_order_is_decided_in_this_method": false, "net_moment_μB_per_formula_unit": 1.0, "magnetisation_T": 0.034, "site_moments_μB": {"Cu": 0.75}, "with_spin_orbit": {"sizes_of_spin_moments_μB": {"Cu": 0.75}, "net_spin_moment_μB_per_formula_unit": 1.0}, "without_it_on_the_same_k_points": {"sizes_of_spin_moments_μB": {"Cu": 0.75}, "net_spin_moment_μB_per_formula_unit": 1.0}}, "ground_state": {"method": "r²SCAN", "program": "dft", "energy_above_hull_meV_per_atom": 0}, "notes_on_the_results": {"notes": ["The lowest orders that were compared lie within 1 meV per magnetic atom of each other, so in this method the crystal would order only below about 10 K, if at all, unless other pairs of spins couple more strongly.", "The magnetic order is undecided, since the lowest states are too close to rank with confidence. One of them has opposed spins and no net moment, and the values are for another.", "Without a U, the gap in r²SCAN of a compound with moments on an open d shell can be several times too narrow."]}}